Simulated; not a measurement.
{"formula": "Tl3Ce2NpSe6", "space_group": "C2/m", "property": "relaxed structure and formation energy", "method": {"name": "r²SCAN+rVV10", "program": "dft", "known_error": "On compounds of Pa to Cm in our tests, with or without rVV10, it missed over 50 measured formation enthalpies by 0.07 to 0.08 eV per atom and 147 volumes by 2.2% on average."}, "notes": ["A learned potential took the relaxation's first steps, and DFT finished it. No distortion of lower symmetry was looked for, except any that an order of spins or orbitals brings, so the crystal may be unstable against one.", "The values with spin–orbit coupling rest on a further run, with no atom moved and the spins started along c. All the others leave it out. With Pa to Cm we haven't tested the coupling's effect on the formation energy against measurement, and it can differ much between functionals and between programs.", "The hull is built from a list of measured and predicted phases of these elements, in the same method. Most of those were relaxed by a learned potential and then loosely by DFT, which in a few left the potential's cell as it was.", "In our tests the cohesive energies of Th to Cm missed by up to 1 eV per atom.", "Without spin–orbit coupling, which lowers free atoms of Tl, Pb, Bi and Po, the cohesive energy is too high.", "A label such as Tl1 counts that element's sites, in the structure's order.", "The formation energy is relative to hcp Tl, fcc Ce, α-Np and trigonal Se.", "Our list of phases has no other structure of this formula, so none was compared.", "r²SCAN leaves the 4f electron of trivalent Ce at the Fermi level, which can make an insulator a metal. A partly filled 4f shell has several states in r²SCAN, and a calculation can end in one that is up to 0.1 eV per atom above the lowest.", "A partly filled 5f shell has several states in r²SCAN, and a calculation can end in one that is up to 0.1 eV per atom above the lowest, with another gap and another ranking of the magnetic orders.", "The moments on neptunium are the spins alone, without the orbital moment, which opposes the spin and is usually as large or larger. The real moments on neptunium, and their order, may be quite different, or they may vanish.", "Neptunium has no stable isotope, so this crystal is radioactive.", "With spin–orbit coupling a gap in r²SCAN+rVV10 is usually too narrow, so it needn't be nearer the real one than the gap without.", "r²SCAN+rVV10 can choose the wrong magnetic order, or give one to a crystal that really has none.", "The moment on Ce is the spin alone, without the orbital moment, which opposes the spin and is usually larger."], "caution": "Some of these results are doubtful; see the notes after them.", "structure": {"cell": {"a": 7.47, "b": 12.939, "c": 8.018, "beta": 108.1}, "sites": [["Tl", "2a", 0, 0, 0], ["Tl", "4g", 0, 0.3329, 0], ["Ce", "4h", 0, 0.1666, 0.5], ["Np", "2d", 0, 0.5, 0.5], ["Se", "4i", 0.2413, 0, 0.7126], ["Se", "8j", 0.2354, 0.3352, 0.7114]], "relaxed_in": "r²SCAN+rVV10", "before_relaxation": {"source": "a calculated one from the Alexandria database", "space_group": "C2/m", "cell": {"a": 7.452, "b": 12.907, "c": 8.132, "beta": 107.78}, "sites": [["Tl", "2a", 0, 0, 0], ["Tl", "4g", 0, 0.3331, 0], ["Ce", "4h", 0, 0.1667, 0.5], ["Np", "2d", 0, 0.5, 0.5], ["Se", "4i", 0.2401, 0, 0.7074], ["Se", "8j", 0.2334, 0.3354, 0.7067]]}}, "values": {"formation_energy_eV_per_atom": -1.509, "energy_above_hull_meV_per_atom": 0, "cohesive_energy_eV_per_atom": 4.58, "band_gap_eV": 0.88, "gap_is_direct": true, "least_direct_gap_eV": 0.88, "density_g_per_cm3": 7.23, "volume_Å3_per_atom": 30.69, "magnetic_order": "ferromagnetic", "kind_of_order_is_decided_in_this_method": false, "net_moment_μB_per_formula_unit": 6.0, "formation_energy_with_spin_orbit_eV_per_atom": -1.454, "band_gap_with_spin_orbit_eV": 0.78, "dimensions_of_bonding": 3, "is_polar": false, "nearest_neighbours_Å": {"Np–Se": 2.94, "Ce–Se": 2.98, "Tl–Se": 3.31}, "neighbours": {"Tl1": "6 Se (4 at 3.31 and 2 at 3.34 Å) [TlSe₆ octahedron, angles 80 to 100°]", "Tl2": "6 Se (4 at 3.31 and 2 at 3.34 Å) [TlSe₆ octahedron, angles 80 to 99°]", "Ce": "6 Se at 2.98 Å [CeSe₆ octahedron, angles 86 to 93°]", "Np": "6 Se (4 at 2.94 and 2 at 2.95 Å) [NpSe₆ octahedron]", "Se1": "1 Np at 2.95 Å, 2 Ce at 2.98 Å and 3 Tl (2 at 3.31 and 1 at 3.34 Å)", "Se2": "1 Np at 2.94 Å, 2 Ce at 2.98 Å and 3 Tl (2 at 3.31 and 1 at 3.34 Å)"}, "lowest_mixture_of_other_formulas": [{"formula": "TlCeSe2", "space_group": "R-3m", "share_of_atoms": 0.667, "formation_energy_eV_per_atom": -1.577, "structure_is_by_analogy": true}, {"formula": "TlNpSe2", "space_group": "R-3m", "share_of_atoms": 0.333, "formation_energy_eV_per_atom": -1.367, "structure_is_from": "OQMD"}], "energy_above_that_mixture_meV_per_atom": -1}, "notes_on_the_results": {"notes": ["Through its 6 Se, each Tl shares edges with 6 Tl, 4 Ce and 2 Np, and corners with 4 Ce and 2 Np. Through its 6 Se, Ce shares edges with 6 Tl, 3 Ce and 3 Np, and corners with 6 Tl. Through its 6 Se, Np shares edges with 6 Tl and 6 Ce, and corners with 6 Tl.", "The magnetic order is undecided, since the lowest states are too close to rank with confidence.", "The band gap is direct, at a point near k = (0.16, 0, −0.24). Both edges of the gap belong to the majority spin. The valence bands are as high at Γ, to within 0.01 eV. The conduction bands are as low at a point near k = (0.36, 0, −0.33), to within 0.01 eV. r²SCAN puts the filled 5f levels of neptunium too high and the empty ones too low, so the real gap may be much wider than r²SCAN's. Here k is in the reciprocal axes of the conventional cell.", "Spin–orbit coupling changes the gap by at most a third, and on average narrows the direct gaps by under a third of the least one, so the bands are taken not to be inverted by it."]}, "run_times": {"relaxation_and_ground_state": ["The learned potential PET-OMat, first guess at the structure, which DFT may not use (12 atoms): 10 s on 4 vCPUs (AMD EPYC).", "r²SCAN+rVV10 single point (12 atoms, 3×3×3 k-mesh, spin-polarised): 3.9 min on 4 vCPUs (Intel Xeon).", "r²SCAN+rVV10 single point, 15 runs (spin-polarised): from 29 s (12 atoms, 4×4×4 k-mesh, light settings) to 52 min (24 atoms, 54 k-points) on 16 vCPUs, summing to 1.7 h.", "r²SCAN+rVV10 relaxation, 2 runs (12 atoms, spin-polarised): 2.2 min (60 k-points, 6 steps) and 4.7 min (108 k-points, 2 steps) on 16 vCPUs.", "r²SCAN+rVV10 relaxation (24 atoms, 54 k-points, spin-polarised, 4 steps): 67 min on 32 vCPUs (Intel Xeon).", "r²SCAN+rVV10 relaxation, with its SCF unconverged (24 atoms, 54 k-points, spin-polarised): 11 min on 16 vCPUs (Intel Xeon).", "r²SCAN+rVV10 single point with band energies, 3 runs (12 atoms, spin-polarised): from 81 s (108 k-points, bands at 139 k-points) to 2.3 min (108 k-points, bands at 37 k-points) on 16 vCPUs, summing to 5.4 min.", "r²SCAN+rVV10+SOC single point with band energies, 2 runs (12 atoms, 40 k-points): 19 min (bands at 20 k-points) and 36 min (with a search for the band edges over many further k-points) on 16 vCPUs (Intel Xeon).", "Together these used 84 vCPU-hours."]}}